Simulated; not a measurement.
{"formula": "ZnGaCrO4", "space_group": "Imma", "property": "infrared spectrum", "method": {"name": "r²SCAN+U (U = 1 eV on Cr), from the harmonic vibrations at Γ and the Born charges, with those charges from Berry phases, and with the electronic permittivity in HSE06", "program": "dft", "known_error": "In our tests of r²SCAN on 200 measured infrared and Raman lines of 41 crystals, half of the frequencies were within 1.6% and nine in ten within 7%, soft ones worst, but no intensity was compared with a measurement; none of those tests was on a magnet."}, "notes": ["By symmetry, the optical modes are 5Ag + 2B1g + 4B2g + 4B3g, seen in Raman spectra alone; 8B1u + 6B2u + 6B3u, seen in infrared spectra alone; and 4Au, seen in neither.", "Only a few kinds of bond are examined in naming a mode's motion, so it may also stretch others.", "The magnetic order has less symmetry than the atoms, and the modes are averaged over its domains, so any splitting that it causes is left out.", "The lines are at their harmonic, transverse frequencies. Stability away from Γ wasn't calculated. Intensities are areas, averaged over directions and for a mole of the formula as it's written. A relative one has the largest as 100, and is null where symmetry forbids the line. Brackets give the direction of the field that is absorbed. Only the main shares of the kinetic energy are given.", "The remaining notes are on the crystal's structure and ground state.", "In our tests on oxides, the gap in r²SCAN with a U missed measured ones by 0.5 eV on average, and was about as often too wide as too narrow.", "r²SCAN+U can choose the wrong magnetic order, or give one to a crystal that really has none."], "caution": "Some of these results are doubtful; see the notes after them.", "structure": {"cell": {"a": 5.895, "b": 5.868, "c": 8.363}, "sites": [["Zn", "4e", 0, 0.25, 0.6248], ["Ga", "4c", 0.25, 0.25, 0.25], ["Cr", "4a", 0, 0, 0], ["O", "8h", 0, 0.023, 0.2383], ["O", "8i", 0.2288, 0.25, 0.0129]], "relaxed_in": "r²SCAN+U (U = 1 eV on Cr)", "starting_structure": "a calculated one from the Alexandria database"}, "values": {"infrared_active_lines": 20, "strongest_line_cm-1": 480, "its_intensity_km_per_mol": 743, "total_intensity_km_per_mol": 4337, "highest_polar_longitudinal_frequency_cm-1": 708, "lines": [{"frequency_cm-1": 150, "symmetry": "B3u (∥ a)", "relative_intensity": 1, "raman_active": false, "kinetic_energy": "Ga 75%, Cr 17%"}, {"frequency_cm-1": 157, "symmetry": "Au", "relative_intensity": null, "raman_active": false, "kinetic_energy": "Ga 80%"}, {"frequency_cm-1": 171, "symmetry": "B3u (∥ a)", "relative_intensity": 1, "raman_active": false, "kinetic_energy": "Zn 54%, Ga 38%"}, {"frequency_cm-1": 176, "symmetry": "B1u (∥ c)", "relative_intensity": 3, "raman_active": false, "kinetic_energy": "Zn 54%, Ga 21%"}, {"frequency_cm-1": 180, "symmetry": "B2g", "relative_intensity": null, "raman_active": true, "kinetic_energy": "Zn 95%"}, {"frequency_cm-1": 182, "symmetry": "B3g", "relative_intensity": null, "raman_active": true, "kinetic_energy": "Zn 94%"}, {"frequency_cm-1": 182, "symmetry": "B2u (∥ b)", "relative_intensity": 7, "raman_active": false, "kinetic_energy": "Cr 51%, O 18%, Zn 17%"}, {"frequency_cm-1": 184, "symmetry": "Ag", "relative_intensity": null, "raman_active": true, "kinetic_energy": "Zn 95%"}, {"frequency_cm-1": 187, "symmetry": "B2u (∥ b)", "relative_intensity": 2, "raman_active": false, "kinetic_energy": "Zn 42%, Cr 29%, Ga 16%"}, {"frequency_cm-1": 249, "symmetry": "B1u (∥ c)", "relative_intensity": 4, "raman_active": false, "kinetic_energy": "Ga 65%, Cr 31%"}, {"frequency_cm-1": 276, "symmetry": "Au", "relative_intensity": null, "raman_active": false, "kinetic_energy": "Cr 70%, Ga 18%"}, {"frequency_cm-1": 327, "symmetry": "B3u (∥ a)", "relative_intensity": 42, "raman_active": false, "kinetic_energy": "Ga 44%, Cr 21%, Zn 18%"}, {"frequency_cm-1": 337, "symmetry": "B1u (∥ c)", "relative_intensity": 24, "raman_active": false, "kinetic_energy": "Ga 39%, Cr 31%, Zn 18%"}, {"frequency_cm-1": 338, "symmetry": "B1g", "relative_intensity": null, "raman_active": true, "kinetic_energy": "O 100%", "motion": "stretches Ga–O"}, {"frequency_cm-1": 350, "symmetry": "B2u (∥ b)", "relative_intensity": 2, "raman_active": false, "kinetic_energy": "Ga 35%, Cr 28%, O 26%"}, {"frequency_cm-1": 352, "symmetry": "B2g", "relative_intensity": null, "raman_active": true, "kinetic_energy": "O 99%", "motion": "stretches Ga–O"}, {"frequency_cm-1": 396, "symmetry": "B3g", "relative_intensity": null, "raman_active": true, "kinetic_energy": "O 99%"}, {"frequency_cm-1": 399, "symmetry": "B1u (∥ c)", "relative_intensity": 43, "raman_active": false, "kinetic_energy": "Ga 37%, O 35%, Cr 28%", "motion": "stretches Ga–O"}, {"frequency_cm-1": 399, "symmetry": "Ag", "relative_intensity": null, "raman_active": true, "kinetic_energy": "O 99%", "motion": "stretches Ga–O"}, {"frequency_cm-1": 413, "symmetry": "B3u (∥ a)", "relative_intensity": 44, "raman_active": false, "kinetic_energy": "O 86%", "motion": "stretches Ga–O"}, {"frequency_cm-1": 431, "symmetry": "B2u (∥ b)", "relative_intensity": 77, "raman_active": false, "kinetic_energy": "O 67%, Cr 30%"}, {"frequency_cm-1": 444, "symmetry": "Au", "relative_intensity": null, "raman_active": false, "kinetic_energy": "O 81%, Cr 17%"}, {"frequency_cm-1": 448, "symmetry": "B1g", "relative_intensity": null, "raman_active": true, "kinetic_energy": "O 100%"}, {"frequency_cm-1": 476, "symmetry": "B3u (∥ a)", "relative_intensity": 41, "raman_active": false, "kinetic_energy": "O 76%, Cr 21%", "motion": "stretches Ga–O"}, {"frequency_cm-1": 480, "symmetry": "B2u (∥ b)", "relative_intensity": 100, "raman_active": false, "kinetic_energy": "O 70%, Cr 30%"}, {"frequency_cm-1": 481, "symmetry": "B3g", "relative_intensity": null, "raman_active": true, "kinetic_energy": "O 96%", "motion": "stretches Zn–O"}, {"frequency_cm-1": 483, "symmetry": "B1u (∥ c)", "relative_intensity": 86, "raman_active": false, "kinetic_energy": "Cr 55%, O 39%"}, {"frequency_cm-1": 495, "symmetry": "Ag", "relative_intensity": null, "raman_active": true, "kinetic_energy": "O 97%", "motion": "stretches Zn–O"}, {"frequency_cm-1": 502, "symmetry": "B2g", "relative_intensity": null, "raman_active": true, "kinetic_energy": "O 97%"}, {"frequency_cm-1": 523, "symmetry": "Au", "relative_intensity": null, "raman_active": false, "kinetic_energy": "O 99%", "motion": "stretches Ga–O"}, {"frequency_cm-1": 529, "symmetry": "B1u (∥ c)", "relative_intensity": 4, "raman_active": false, "kinetic_energy": "O 96%"}, {"frequency_cm-1": 569, "symmetry": "B2u (∥ b)", "relative_intensity": 20, "raman_active": false, "kinetic_energy": "O 82%", "motion": "stretches Zn–O"}, {"frequency_cm-1": 585, "symmetry": "B1u (∥ c)", "relative_intensity": 31, "raman_active": false, "kinetic_energy": "O 80%, Cr 16%", "motion": "stretches Zn–O"}, {"frequency_cm-1": 597, "symmetry": "B2g", "relative_intensity": null, "raman_active": true, "kinetic_energy": "O 99%", "motion": "stretches Ga–O and Zn–O"}, {"frequency_cm-1": 600, "symmetry": "B3u (∥ a)", "relative_intensity": 51, "raman_active": false, "kinetic_energy": "O 80%, Cr 17%", "motion": "stretches Zn–O"}, {"frequency_cm-1": 602, "symmetry": "Ag", "relative_intensity": null, "raman_active": true, "kinetic_energy": "O 99%"}, {"frequency_cm-1": 608, "symmetry": "B3g", "relative_intensity": null, "raman_active": true, "kinetic_energy": "O 99%"}, {"frequency_cm-1": 671, "symmetry": "B1u (∥ c)", "relative_intensity": 1, "raman_active": false, "kinetic_energy": "O 98%", "motion": "stretches Zn–O and Ga–O"}, {"frequency_cm-1": 695, "symmetry": "Ag", "relative_intensity": null, "raman_active": true, "kinetic_energy": "O 100%", "motion": "stretches Zn–O"}]}, "ground_state": {"method": "r²SCAN+U", "program": "dft", "energy_above_hull_meV_per_atom": 4, "magnetic_order": "antiferromagnetic"}, "notes_on_the_results": {"notes": ["Those differ slightly, which adds to the error of any difference between the runs, and can by itself fail a check.", "The field's k-mesh was a little too coarse. So HSE06's response is corrected by half of the change that PBEsol+U shows from that mesh to a converged one, since HSE06's electronic permittivity changed by about that share in our tests. Uncorrected, the mean electronic permittivity is 3.98. In our tests HSE06's electronic permittivity was 5% below the measured one in MnO, and 7 to 25% below PBEsol+U's in four oxides.", "The second strongest line, at 483 cm⁻¹, is 86% as strong as the strongest, so a small error could make them change places.", "The Born charges, as means over directions and each element's atoms, are 2.29 for Zn, 3.12 for Ga, 2.89 for Cr and −2.08 for O. A line's dipole needn't follow from the mean Born charges, since their principal values run from 2.50 to 4.02 for Ga and from 2.27 to 3.81 for Cr."]}, "run_times": {"this_property": ["r²SCAN+U finite-difference Γ-point phonons with their ground state (28 atoms, 32 k-points, spin-polarised): 7.2 min on 16 vCPUs (Intel Xeon).", "r²SCAN+U single point with Berry-phase polarisation, 26 runs (28 atoms, 4×4×4 k-mesh, spin-polarised): 10 to 50 s each on 16 vCPUs (Intel Xeon), summing to 16 min.", "HSE06 single point (28 atoms, 15 k-points, spin-polarised): 36 s on 16 vCPUs (Intel Xeon).", "HSE06 DFPT permittivity and Born charges with their ground state (28 atoms, 15 k-points, spin-polarised): 12 min on 32 vCPUs (Intel Xeon).", "PBEsol+U single point (28 atoms, 32 k-points, spin-polarised): 21 s on 4 vCPUs (AMD EPYC).", "PBEsol+U single point (28 atoms, 160 k-points, spin-polarised): 20 s on 16 vCPUs (Intel Xeon).", "PBEsol+U single point with band energies, 2 runs (28 atoms, 160 k-points, spin-polarised): 32 s (bands at 31 k-points) and 38 s (bands at 81 k-points) on 16 vCPUs (Intel Xeon).", "PBEsol+U DFPT permittivity and Born charges with their ground state (28 atoms, 15 k-points, spin-polarised): 1.8 min on 16 vCPUs (Intel Xeon).", "PBEsol+U DFPT permittivity and Born charges with their ground state (28 atoms, 64 k-points, further k-points of its own for the field's response, spin-polarised): 2.0 min on 16 vCPUs (Intel Xeon).", "Together these used 14 vCPU-hours."]}}